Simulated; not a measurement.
{"formula": "AgCuO2", "space_group": "P6_3/mmc", "property": "band gap", "method": {"name": "HSE06, without phonons or spin–orbit coupling", "program": "dft", "known_error": "In our tests on nine magnetic oxides of copper, HSE06's gap was always wider than the measured one, by 1.4 eV on average."}, "notes": ["HSE06's band edges were sought on its k-mesh, at points where the ground state's bands lie at or near their edges, and where its own levels pointed to a narrower gap. So a place that symmetry doesn't fix is usually taken from those bands, and is only rough.", "HSE06 can hold up moments and open a false gap in a compound of more than divalent copper that is really a metal.", "Coordinates of k are in the reciprocal axes of the conventional cell.", "The remaining notes are on the crystal's structure and ground state.", "r²SCAN can choose the wrong magnetic order, or give one to a crystal that really has none."], "caution": "The crystal's structure or ground state is in some doubt; see the notes after the results.", "values": {"band_gap_eV": 1.12, "gap_type": "indirect", "valence_top_at": "L", "conduction_bottom_at": "near k = (0.32, 0, 0.5)", "least_direct_gap_eV": 2.01, "least_direct_gap_at": "L"}, "structure": {"cell": {"a": 2.962, "c": 12.311}, "sites": [["Ag", "2c", "1/3", "2/3", 0.25], ["Cu", "2a", 0, 0, 0], ["O", "4f", "1/3", "2/3", 0.0821]], "relaxed_in": "r²SCAN", "starting_structure": "a calculated one from the Alexandria database"}, "ground_state": {"method": "r²SCAN", "program": "dft", "energy_above_hull_meV_per_atom": 0, "band_gap_eV": 0.21, "magnetic_order": "antiferromagnetic"}, "notes_on_the_results": {"notes": ["The remaining notes are on the crystal's structure and ground state.", "A non-collinear magnetic order, of which none was calculated, is likely to be lower."]}, "run_times": {"this_property": ["HSE06 single point with band energies (8 atoms, 98 k-points, bands at 6 k-points, spin-polarised): 43 s on 16 vCPUs (Intel Xeon)."]}}